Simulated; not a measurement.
{"formula": "La2Y3Si4", "space_group": "P2_1/c", "property": "surface energy and work function", "of": {"face": "(0 0 1)", "terminations": ["Y, with La at 0.60 Å beneath it as cut", "La, with 2 Si at 0.29 Å beneath it as cut"]}, "method": {"name": "r²SCAN on a slab", "program": "dft", "known_error": "In our r²SCAN tests on four faces of Fe and Ni, work functions were 0.25 to 1.0 eV too low, and Fe's mean surface energy matched measurement; other magnets' are untested."}, "notes": ["The slab was started in the crystal's magnetic order, and no other was tried at the face.", "The surface stress is rough: in our test on one face of a metal, it went from 0.8 to 1.9 N/m with the mesh and the thickness.", "The slab's two sides differ, so its energy and stress are their means, and any pair of numbers is in the order of the terminations.", "The slab is bare and stoichiometric. A learned potential (PET-OMat) chose its cut and starting positions, from which r²SCAN relaxed it, with its middle held. A reconstruction may have been missed, and no other thickness was tried."], "caution": "The crystal's structure or ground state is in some doubt; see the notes after the results.", "values": {"mean_surface_energy_J_per_m2": 1.05, "work_function_eV": [2.83, 3.25], "mean_tensile_surface_stress_averaged_over_directions_N_per_m": 0.5, "outer_atoms_move_out_from_slab_middle_A": [{"Y": -0.15}, {"La": -0.08}]}, "structure": {"cell": {"a": 7.834, "b": 7.899, "c": 7.604, "beta": 106.78}, "sites": [["La", "4e", 0.302, 0.1761, 0.4176], ["Y", "2a", 0, 0, 0], ["Y", "4e", 0.2542, 0.6791, 0.2448], ["Si", "4e", 0.0054, 0.1201, 0.6255], ["Si", "4e", 0.4215, 0.5306, 0.6185]], "relaxed_in": "r²SCAN", "starting_structure": "a calculated one from the Alexandria database", "slab": {"atoms": 36, "thickness_A": 14.6, "surface_cell": {"a": 7.83, "b": 7.9, "gamma": 90.0}}}, "ground_state": {"method": "r²SCAN", "program": "dft", "energy_above_hull_meV_per_atom": 0, "magnetic_order": "ferromagnetic", "kind_of_order_is_decided_in_this_method": false}, "notes_on_the_results": {"notes": ["The cut breaks 11.3 Y–Si (3.00 to 3.17 Å), 9.7 La–Y (3.64 to 3.85 Å), 6.5 La–Si (3.20 Å), 4.8 La–La (3.98 to 4.09 Å), 3.2 Si–Si (2.50 to 2.68 Å) and 3.2 Y–Y (3.42 to 3.46 Å) bonds per nm², besides 3.2 La–Si (3.75 Å) contacts, for the two new faces together.", "Another cut of this face gives 1.05 J/m².", "The remaining notes are on the crystal's structure and ground state.", "The magnetic order is undecided, since the lowest states are too close to rank with confidence. DFT often gives a metal weak moments that the real one lacks, so this one's may not be real."]}, "run_times": {"this_property": ["The learned potential PET-OMat, first guess at the structure, which DFT may not use (18 atoms): 8 s on 4 vCPUs (Intel Xeon).", "The learned potential PET-OMat, screening and relaxations of candidate slabs, 3 runs (at most 96 atoms): from 49 s (1 face) to 2.8 min (15 faces) on 16 vCPUs, summing to 4.8 min.", "r²SCAN relaxation in a fixed cell, 5 runs (spin-polarised, cell with vacuum, 5 steps): from 2.0 min (36 atoms, 25 k-points) to 7.7 min (72 atoms, 15 k-points) on 16 vCPUs, summing to 23 min.", "r²SCAN single point, 8 runs (spin-polarised): from 1.8 min (18 atoms, 441 k-points) to 7.8 min (72 atoms, 28 k-points, cell with vacuum) on 16 vCPUs (AMD EPYC), summing to 31 min.", "Together these used 15 vCPU-hours.", "These runs were for 4 cuts of its faces together."]}}